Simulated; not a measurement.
{"formula": "KSbF4", "space_group": "Pmmn", "property": "band gap under pressure", "method": {"name": "r²SCAN, from cells of slightly less and more volume with the shape and atoms relaxed, at 0 K", "program": "dft", "known_error": "In our tests of r²SCAN on nine mostly stiff crystals without moments, the gap's dE/d ln V was on average 1.0 eV from the measured one and its dE/dP 7 meV per GPa, though a soft crystal's error per GPa can be many times that."}, "notes": ["The slopes leave out spin–orbit coupling, which can change them.", "The remaining notes are on the crystal's structure and ground state.", "The gap of a halide in r²SCAN is typically 25 to 35% too narrow, by our tests."], "caution": "Some of these results are doubtful; see the notes after them.", "values": {"gap_slope_with_pressure_meV_per_GPa": -35.4, "gap_slope_with_log_volume_eV": 0.71, "least_direct_gap_slope_with_log_volume_eV": 1.73, "hydrostatic_bulk_modulus_GPa": 20.1}, "structure": {"origin_choice": 2, "cell": {"a": 11.538, "b": 16.164, "c": 4.542}, "sites": [["K", "4c", 0, 0, 0], ["K", "4e", 0.25, 0.1332, 0.3908], ["Sb", "4e", 0.25, 0.5958, 0.5718], ["Sb", "4f", 0.4998, 0.25, 0.9452], ["F", "4e", 0.25, 0.5398, 0.9524], ["F", "4f", 0.0787, 0.25, 0.3297], ["F", "8g", 0.0959, 0.651, 0.8104], ["F", "8g", 0.117, 0.1587, 0.8793], ["F", "8g", 0.1319, 0.5082, 0.482]], "relaxed_in": "r²SCAN", "starting_structure": "a measured one from the Crystallography Open Database"}, "ground_state": {"method": "r²SCAN", "program": "dft", "energy_above_hull_meV_per_atom": 0, "band_gap_eV": 4.9, "band_gap_with_spin_orbit_eV": 4.84, "magnetic_order": "none"}, "notes_on_the_results": {"notes": ["With 2% less and more volume (steps of 0.02 in ln V), and the shape and atoms relaxed, the pressure changes by +0.42 and −0.39 GPa, which is a bulk modulus of 20.1 GPa. Each 1% of volume changes a by 0.16%, b by 0.42% and c by 0.42%.", "The r²SCAN gap changes by −16 meV when squeezed and by +12 meV when stretched, so dE/d ln V is 0.71 eV and dE/dP is −35.4 meV per GPa.", "The least direct gap changes by −35 meV when squeezed and by +34 meV when stretched, so its dE/d ln V is 1.73 eV and its dE/dP is −86.0 meV per GPa.", "A slope of under 1 eV in the volume is within the method's error, so even its sign is unsure."]}, "run_times": {"this_property": ["r²SCAN relaxation in a fixed cell, 8 runs (48 atoms, 48 k-points): from 51 s (3 steps) to 1.8 min (6 steps) on 16 vCPUs (Intel Xeon), summing to 10 min.", "r²SCAN single point with band energies, 3 runs (48 atoms, 12 k-points): from 31 s (bands at 23 k-points) to 46 s (bands at 26 k-points) on 16 vCPUs (Intel Xeon), summing to 1.9 min.", "Together these used 3.2 vCPU-hours."]}}